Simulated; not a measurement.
{"formula": "Ca2TiPt4Ga3", "space_group": "P-4m2", "property": "magnetic moments under pressure", "method": {"name": "r²SCAN, from cells of slightly less and more volume with the shape and atoms relaxed, at 0 K", "program": "dft", "known_error": "In our tests of r²SCAN on three strongly magnetic metals, the net moment's fall with pressure was within 12% of the measured one in two of them, but three times too small in YFe₂, and in 29 crystals whose d ln m/d ln V was 1 or more, another meta-GGA found no magnetic order in half, and typically differed by a factor of two in the rest."}, "notes": ["The values leave out spin–orbit coupling."], "caution": "The crystal's structure or ground state is in some doubt; see the notes after the results.", "values": {"log_moment_slope_with_log_volume": 1.57, "hydrostatic_bulk_modulus_GPa": 120}, "structure": {"cell": {"a": 4.108, "c": 11.075}, "sites": [["Ca", "2g", 0, 0.5, 0.2572], ["Ti", "1a", 0, 0, 0], ["Pt", "1c", 0.5, 0.5, 0.5], ["Pt", "1d", 0, 0, 0.5], ["Pt", "2g", 0, 0.5, 0.8587], ["Ga", "1b", 0.5, 0.5, 0], ["Ga", "2g", 0, 0.5, 0.6327]], "relaxed_in": "r²SCAN", "starting_structure": "a calculated one from the Alexandria database"}, "ground_state": {"method": "r²SCAN", "program": "dft", "energy_above_hull_meV_per_atom": 23, "magnetic_order": "antiferromagnetic"}, "notes_on_the_results": {"notes": ["With 2% less and more volume (steps of 0.02 in ln V), and the shape and atoms relaxed, in the same magnetic order, the pressure changes by +2.51 and −2.28 GPa, which is a bulk modulus of 120 GPa. Each 1% of volume changes a by 0.41% and c by 0.19%.", "The integral of the spin density's size, which is 0.06 μB per atom, changes by −3.30% when squeezed and by +2.96% when stretched, so d ln m/d ln V is 1.57.", "The remaining notes are on the crystal's structure and ground state.", "DFT often gives a metal weak moments that the real one lacks, so this one's may not be real."]}, "run_times": {"this_property": ["r²SCAN relaxation in a fixed cell, 5 runs (20 atoms, 243 k-points, spin-polarised): from 53 s (2 steps) to 1.8 min (3 steps) on 16 vCPUs (AMD EPYC), summing to 6.3 min."]}}